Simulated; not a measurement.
{"formula": "CoMnS3", "space_group": "P-1", "property": "magnetic ground state among collinear orders", "method": {"name": "r²SCAN", "program": "dft", "known_error": "On metals of V to Ni other than oxides and halides in our tests, it told rightly whether a magnet has a net moment or is an antiferromagnet in 82 of 96, made strong magnets' net moments 14% too large on average, and gave moments to 13 of 22 that have no magnetic order. Its competing phases and elements may have used any of our builds. Put on one zero, their energies agreed within 0.13 meV per atom in nine of ten, but about one magnetic run in fifty ended in another state."}, "notes": ["The moments are spins alone, and a site's is that within a sphere whose radius is about 0.4 of its atom's shortest bond.", "Plain r²SCAN's moments in the antiferromagnetic metals that we tested were about right where the measured ones are large, but 1 to 2 μB too high where those are about 2 μB or less. Plain r²SCAN also gives moments, small or large, to many metals that have no magnetic order."], "caution": "Some of these results are doubtful; see the notes after them.", "structure": {"cell": {"a": 3.41, "b": 5.847, "c": 8.578, "alpha": 74.91, "beta": 85.49, "gamma": 88.59}, "sites": [["Co", "2i", 0.2466, 0.2375, 0.0097], ["Mn", "2i", 0.2279, 0.3545, 0.6558], ["S", "2i", 0.2267, 0.5391, 0.1378], ["S", "2i", 0.2657, 0.9771, 0.8578], ["S", "2i", 0.2685, 0.7438, 0.5022]], "relaxed_in": "r²SCAN", "starting_structure": "a calculated one from the Alexandria database"}, "values": {"magnetic_order": "antiferromagnetic", "kind_of_order_is_decided_in_this_method": true, "net_moment_μB_per_formula_unit": 0.0, "site_moments_μB": {"Mn": [3.43, -3.43]}, "list_of_orders": [{"order": "parallel spins (0.4 μB on Co)", "energy_meV_per_magnetic_atom": 0}, {"order": "spins opposed in none of the Co–Mn pairs at 2.83 Å, all of the Mn–Mn pairs at 3.30 Å, none of the Co–Mn pairs at 4.40 Å, none at 4.44 Å, all of the Mn–Mn pairs at 5.83 Å and half at 5.85 Å (0.3 μB on Co)", "energy_meV_per_magnetic_atom": 2.9}, {"order": "spins opposed in none of the Co–Mn pairs at 2.83 Å, all of the Mn–Mn pairs at 3.30 Å, all of the Co–Mn pairs at 4.40 Å, none at 4.44 Å, none of the Mn–Mn pairs at 5.83 Å and all at 5.85 Å (0.2 μB on Co)", "energy_meV_per_magnetic_atom": 16.0}, {"order": "the ground state's order (spins opposed in half of the Mn–Mn pairs at 3.30 Å, half at 5.83 Å and 3/4 at 5.85 Å)", "energy_meV_per_magnetic_atom": 16.9}, {"order": "spins opposed in all of the Co–Mn pairs at 2.83 Å, all of the Mn–Mn pairs at 3.30 Å, none of the Co–Mn pairs at 4.40 Å, all at 4.44 Å, all of the Mn–Mn pairs at 5.83 Å and half at 5.85 Å (0.2 μB on Co)", "energy_meV_per_magnetic_atom": 33}]}, "ground_state": {"method": "r²SCAN", "program": "dft", "energy_above_hull_meV_per_atom": 73}, "notes_on_the_results": {"notes": ["By their coarse meshes of k-points, the list's energies can be several meV off.", "The crystal's relaxation began in space group P2_1/m with 10 atoms in the primitive cell, and didn't keep that symmetry.", "Spins are opposed in all of the Mn–Mn pairs at 3.24 Å and in none at 3.26 Å. The spins form alternating (110) layers, 2.9 Å apart.", "This is the lowest state found from 30 collinear starts. The list's distances and energies, per Mn, are from rougher runs with fewer k-points, on the structure relaxed from parallel spins. With the two compared states relaxed and with the full k-points, this state lies 24 meV per Mn below parallel spins. The list leaves out further states, from +27 up.", "This order ends lower than in the list, after a relaxation that strains the crystal by up to 4.7% and shifts atoms by up to 0.11 Å.", "The ground state's bands, in r²SCAN, touch or overlap only slightly, and that functional can close a real gap."]}}